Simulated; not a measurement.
{"formula": "SiC", "space_group": "P6_3mc", "property": "point defect", "of": {"defect": "C on Si's site", "site": ["Si", "2b", "1/3", "2/3", 0.8333]}, "method": {"name": "r²SCAN supercell at one k-point, searched from several starting structures in PBEsol, corrected for its size, and set against HSE06's band edges, with the energies of the states that are stable or nearly so from a larger supercell of 228 atoms", "program": "VASP 6.6.1, with our DFT code for the band edges and the permittivity, and pydefect 0.10.1 for the correction", "known_error": "This sort of defect wasn't checked systematically, but donors' levels deeper than 0.1 eV were 0.4 eV from measured ones on average, and anion vacancies' 0.6 eV; formation energies were 0.5 eV off for Schottky and Frenkel pairs, nearly all in halides, and a like calculation of neutral oxygen vacancies was 0.8 eV off; those tests had no larger supercell."}, "notes": ["The remaining notes are on the crystal's structure and ground state.", "The gap in r²SCAN is typically 20 to 30% too narrow, by our tests."], "caution": "Some of these results are doubtful; see the notes after them.", "values": {"host_band_gap_eV": 2.92, "stable_charges": [0], "transition_levels": [], "formation_energy_with_fermi_level_at_valence_band_top_eV": {"+1": 3.38, "0": 3.24}, "formation_energy_with_fermi_level_in_mid_gap_eV": 3.24, "growth_for_these_energies": {"favours_the_defect": "most", "chemical_potentials_from_elements_at_0_K_eV": {"C": 0.0, "Si": -0.6}, "in_equilibrium_with": ["elemental C"]}, "opposite_growth": {"chemical_potentials_from_elements_at_0_K_eV": {"C": -0.6, "Si": 0.0}, "in_equilibrium_with": ["elemental Si"], "adds_to_formation_energy_eV": 1.2}}, "structure": {"cell": {"a": 3.078, "c": 15.106}, "sites": [["Si", "2a", 0, 0, 0], ["Si", "2b", "1/3", "2/3", 0.1668], ["Si", "2b", "1/3", "2/3", 0.8333], ["C", "2a", 0, 0, 0.3746], ["C", "2b", "1/3", "2/3", 0.0418], ["C", "2b", "1/3", "2/3", 0.7083]], "relaxed_in": "r²SCAN", "starting_structure": "a measured one from the Crystallography Open Database"}, "ground_state": {"method": "r²SCAN", "program": "our DFT code", "energy_above_hull_meV_per_atom": 0, "magnetic_order": "none"}, "notes_on_the_results": {"notes": ["Charges from +2 to −2 were calculated, in a supercell of 108 atoms whose images lie 9.2 Å apart. There, at one mean-value k-point, away from Γ, VASP relaxed 52 defect structures with PBEsol, and then, with r²SCAN, the best at each charge that the defect held. A relaxation stops, often at its first step in the second functional, once it is predicted to gain under 4 meV more in the first or 8 meV in the second, and that gain is counted. One that runs out of steps may have up to 50 meV left. The size correction (after Kumagai and Oba) uses a static permittivity of 9.8 to 10.2 by axis. Each of three sites of Si had its own search through the charges. The numbers here are for the site Si3, on which the defect costs least in r²SCAN, to within 0.1 eV, in mid-gap.", "Aligned by the mean electrostatic potential, HSE06's valence-band top lies 0.49 eV below r²SCAN's, and its conduction-band bottom 0.03 eV above r²SCAN's, whose gap is 2.40 eV with the supercell's settings. Unless it is said below, a deep level stays put while those edges move, so its depth changes by that edge's shift.", "With r²SCAN, VASP also relaxed the states that are stable or nearly so in a larger supercell, of 228 atoms whose images lie 13.4 Å apart, and corrected them likewise. That changed their energies by −0.24 eV at +1 and −0.12 eV at 0. The results include those changes, while the structures and any other state's energy are the first cell's. Counting from the valence-band top, the first cell alone gave no level in the gap. A still larger cell might move the formation energy by up to as much again, either way.", "The defect is neutral at every Fermi level, with no level in the gap. No positive state was found to be stable in the gap (though the crossing (+1/0) lies only 0.14 eV inside the valence band).", "At a charge of 0, it has 4 C at 1.68 Å, where Si had 4 C at 1.89 Å.", "The levels on the other sites are only for information, and are from r²SCAN's energies in the first supercell, counted from HSE06's valence-band top. On Si2 it costs 0.02 eV more in mid-gap, and has no level in the gap. On Si1 it costs 0.04 eV more in mid-gap, and has no level in the gap.", "With the Fermi level at the valence-band top, the formation energy is 10.58 eV at a charge of −2. By these runs that charge is never stable, and in a larger cell the defect may not keep it.", "At a charge of +1, where it isn't stable, the last carriers may be the band's own, which only so small a cell holds near the defect. An electron that might trap itself beside it wasn't sought. Only the nearest neighbours are listed, so longer bonds may be left out. An element's sites are numbered in the order in which the structure lists them. HSE06 often makes so wide a gap too narrow, by a few tenths of an eV or, in the widest, by over 2 eV, so levels may lie further from one edge or both than is given, and one just inside the true gap may be missed. The edges' error also passes into the formation energies of charged states, and of those with a shallow or localised carrier.", "The remaining notes are on the crystal's structure and ground state.", "One structure of this formula that might lie lower, SiC (a second form in space group R3m, with 98 atoms in its primitive cell), went uncalculated, so the energy above the hull may be too low."]}, "run_times": {"this_property": ["Our DFT code, r²SCAN single point (12 atoms, 128 k-points): 3 s on 4 vCPUs (AMD EPYC).", "Our DFT code, HSE06 single point (12 atoms, 128 k-points): 12 s on 16 vCPUs (AMD EPYC).", "Our DFT code, r²SCAN single point with band energies (12 atoms, 200 k-points, bands at 4 k-points): 6 s on 4 vCPUs (AMD EPYC).", "Our DFT code, r²SCAN DFPT Γ-point phonons, permittivity and Born charges with their ground state (12 atoms, 128 k-points, 128-point k-mesh for the density and further k-points of its own for the field's response): 23 s on 16 vCPUs (AMD EPYC).", "pydefect, finite-size charge corrections, 65 runs: 2 to 5 s each on 4 vCPUs, summing to 3.9 min.", "Its runs, timed or not, include those on the perfect crystal, and any on an element, but not those behind its hull of competing phases."]}}